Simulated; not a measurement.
{"formula": "Ba2SrO3", "space_group": "Fddd", "property": "phonon spectrum", "method": {"name": "harmonic phonons by finite displacements in r²SCAN", "program": "The DFT code for the forces and phonopy 4.13 for the interpolation, with our own scripts for the force constants and sums", "known_error": "In our tests of r²SCAN on insulators without moments, the highest optical frequency at Γ, without any longitudinal shift, was typically 1.3% from the measured one (91 crystals) and the entropy at 298 K 1.2% (62), with nine in ten within about 6 and 4%, but one soft polar mode was 30% too low."}, "notes": ["The force constants are from frozen waves at 5 distinct wavevectors, on a superlattice that is at least 13 Å across.", "The LO–TO splitting is from Born charges and ε∞ found by perturbation theory with r²SCAN.", "The optical frequencies at Γ are without the shift of the longitudinal modes.", "The sums over the modes are given whether or not the crystal survives to each temperature, and leave out anharmonicity and thermal expansion.", "An instability between the calculated wavevectors could be missed, as could a weak one to a uniform strain.", "The Debye temperature is that of a Debye spectrum with the same mean frequency, and can lie far from the usual one, which rests on the sound waves.", "The dispersion's lines are in the reciprocal axes of the conventional cell, and run from Γ up to the wave that doubles the primitive cell. A point with * is interpolated, which is least sure for the lowest branches, and can make a real mode imaginary. At ζ = 0 the longitudinal modes have their shift for that direction.", "Wavevectors q are in the reciprocal axes of the conventional cell. After ≡ comes the shortest equivalent one.", "The remaining notes are on the crystal's structure and ground state.", "The gap in r²SCAN is typically 20 to 30% too narrow, by our tests."], "values": {"has_imaginary_modes": false, "highest_frequency_cm-1": 437, "optical_frequencies_at_gamma_cm-1": [51, 57, 66, 67, 72, 73, 74, 74, 81, 81, 81, 82, 90, 94, 94, 103, 105, 111, 117, 120, 124, 126, 127, 128, 130, 132, 135, 135, 140, 145, 149, 149, 155, 159, 160, 165, 170, 170, 179, 184, 188, 195, 206, 207, 209, 213, 219, 220, 221, 224, 224, 229, 230, 230, 241, 245, 247, 249, 253, 286, 286, 315, 322, 367, 373, 383, 390, 397, 419], "highest_longitudinal_frequency_at_gamma_cm-1": 437, "frequencies_at_zone_boundary_cm-1": {"q = (0, 0, 1)": [35, 35, 37, 37, 67, 67, 67, 67, 68, 68, 71, 71, 84, 84, 90, 90, 94, 94, 103, 103, 114, 114, 117, 117, 124, 124, 136, 136, 144, 144, 145, 145, 150, 150, 151, 151, 155, 155, 174, 174, 182, 182, 200, 200, 204, 204, 213, 213, 217, 217, 222, 222, 231, 231, 241, 241, 241, 241, 243, 243, 252, 252, 315, 315, 322, 322, 371, 371, 398, 398, 432, 432], "q = (1/2, 1/2, 1/2)": [51, 56, 58, 62, 66, 68, 73, 74, 74, 80, 82, 83, 83, 86, 89, 90, 98, 102, 105, 110, 113, 115, 117, 120, 126, 130, 134, 136, 138, 140, 147, 148, 150, 157, 157, 157, 170, 170, 174, 183, 185, 186, 188, 191, 193, 194, 199, 200, 201, 205, 209, 213, 219, 225, 229, 231, 239, 240, 243, 251, 315, 319, 324, 326, 330, 334, 340, 354, 381, 384, 407, 420], "q = (0, 1, 0)": [59, 59, 63, 63, 69, 69, 69, 69, 71, 71, 73, 73, 78, 78, 87, 87, 95, 95, 97, 97, 103, 103, 108, 108, 126, 126, 137, 137, 148, 148, 150, 150, 157, 157, 160, 160, 160, 160, 167, 167, 167, 167, 172, 172, 185, 185, 199, 199, 202, 202, 210, 210, 221, 221, 231, 231, 236, 236, 245, 245, 248, 248, 335, 335, 350, 350, 364, 364, 391, 391, 411, 411], "q = (1, 0, 0) ≡ (0, 1, 1)": [60, 60, 66, 66, 67, 67, 69, 69, 72, 72, 73, 73, 78, 78, 87, 87, 96, 96, 99, 99, 103, 103, 108, 108, 131, 131, 138, 138, 140, 140, 148, 148, 152, 152, 165, 165, 169, 169, 175, 175, 177, 177, 184, 184, 190, 190, 194, 194, 202, 202, 205, 205, 210, 210, 231, 231, 242, 242, 245, 245, 268, 268, 282, 282, 363, 363, 383, 383, 383, 383, 410, 410]}, "dispersion_cm-1": {"(ζ, 0, 0)": {"ζ = 0": [0, 0, 0, 51, 57, 66, 67, 72, 73, 74, 74, 81, 81, 82, 85, 90, 94, 94, 103, 105, 111, 117, 120, 124, 126, 127, 128, 130, 135, 135, 140, 145, 149, 149, 155, 159, 160, 165, 169, 170, 178, 184, 188, 193, 206, 207, 209, 213, 219, 220, 221, 224, 224, 229, 230, 230, 239, 241, 245, 247, 249, 286, 286, 315, 322, 367, 373, 383, 390, 397, 419, 431], "ζ = 1/2*": [46, 51, 64, 65, 66, 66, 71, 72, 72, 72, 82, 83, 83, 89, 92, 92, 94, 96, 102, 106, 112, 115, 121, 121, 126, 130, 134, 135, 136, 138, 149, 150, 151, 152, 161, 162, 166, 170, 171, 174, 174, 189, 194, 195, 197, 197, 199, 201, 208, 210, 210, 214, 218, 220, 222, 223, 234, 240, 241, 249, 287, 288, 290, 342, 354, 355, 362, 374, 374, 396, 397, 422], "ζ = 1": [60, 60, 66, 66, 67, 67, 69, 69, 72, 72, 73, 73, 78, 78, 87, 87, 96, 96, 99, 99, 103, 103, 108, 108, 131, 131, 138, 138, 140, 140, 148, 148, 152, 152, 165, 165, 169, 169, 175, 175, 177, 177, 184, 184, 190, 190, 194, 194, 202, 202, 205, 205, 210, 210, 231, 231, 242, 242, 245, 245, 268, 268, 282, 282, 363, 363, 383, 383, 383, 383, 410, 410]}, "(0, ζ, 0)": {"ζ = 0": [0, 0, 0, 51, 57, 66, 67, 72, 73, 74, 75, 81, 81, 81, 82, 90, 94, 94, 103, 105, 111, 117, 120, 124, 126, 127, 128, 130, 132, 135, 140, 145, 149, 149, 155, 159, 160, 165, 169, 170, 179, 183, 188, 195, 206, 207, 209, 213, 215, 219, 220, 221, 224, 229, 230, 230, 241, 245, 247, 249, 253, 286, 286, 315, 322, 367, 373, 383, 390, 397, 419, 426], "ζ = 1/2*": [38, 39, 56, 61, 63, 63, 71, 73, 76, 76, 76, 77, 82, 87, 88, 89, 90, 91, 98, 98, 102, 108, 109, 113, 116, 135, 138, 140, 143, 143, 146, 148, 154, 154, 159, 162, 162, 165, 168, 171, 175, 180, 188, 198, 200, 200, 200, 203, 208, 212, 213, 214, 225, 233, 238, 238, 241, 243, 244, 248, 250, 252, 294, 339, 340, 349, 364, 364, 373, 398, 416, 421], "ζ = 1": [59, 59, 63, 63, 69, 69, 69, 69, 71, 71, 73, 73, 78, 78, 87, 87, 95, 95, 97, 97, 103, 103, 108, 108, 126, 126, 137, 137, 148, 148, 150, 150, 157, 157, 160, 160, 160, 160, 167, 167, 167, 167, 172, 172, 185, 185, 199, 199, 202, 202, 210, 210, 221, 221, 231, 231, 236, 236, 245, 245, 248, 248, 335, 335, 350, 350, 364, 364, 391, 391, 411, 411]}, "(0, 0, ζ)": {"ζ = 0": [0, 0, 0, 51, 57, 66, 67, 72, 73, 73, 74, 81, 81, 81, 82, 90, 94, 96, 103, 105, 111, 117, 120, 124, 126, 128, 130, 132, 135, 135, 139, 140, 145, 149, 155, 159, 160, 165, 169, 170, 179, 184, 188, 195, 206, 207, 209, 213, 219, 220, 221, 224, 224, 225, 230, 230, 241, 245, 247, 249, 253, 284, 286, 313, 322, 367, 373, 377, 383, 397, 419, 437], "ζ = 1/2*": [19, 20, 35, 45, 53, 61, 69, 70, 70, 74, 75, 78, 80, 85, 89, 90, 94, 95, 100, 104, 112, 113, 116, 121, 125, 131, 133, 134, 137, 137, 140, 145, 145, 151, 154, 156, 158, 161, 171, 177, 182, 189, 190, 193, 204, 205, 209, 210, 218, 220, 221, 221, 222, 231, 233, 235, 241, 244, 247, 249, 254, 279, 294, 297, 337, 349, 359, 384, 391, 396, 424, 436], "ζ = 1": [35, 35, 37, 37, 67, 67, 67, 67, 68, 68, 71, 71, 84, 84, 90, 90, 94, 94, 103, 103, 114, 114, 117, 117, 124, 124, 136, 136, 144, 144, 145, 145, 150, 150, 151, 151, 155, 155, 174, 174, 182, 182, 200, 200, 204, 204, 213, 213, 217, 217, 222, 222, 231, 231, 241, 241, 241, 241, 243, 243, 252, 252, 315, 315, 322, 322, 371, 371, 398, 398, 432, 432]}}, "density_of_states": {"bin_width_cm-1": 25, "percent_of_modes": [0, 2, 11, 13, 9, 10, 11, 10, 10, 9, 1, 2, 2, 2, 3, 3, 2, 0]}, "mean_frequency_cm-1": 179, "mean_frequency_by_element_cm-1": {"Ba": 98, "Sr": 130, "O": 248}, "debye_temperature_of_the_mean_frequency_K": 343, "widest_gap_cm-1": 0, "zero_point_energy_meV_per_atom": 33.2, "vibrational_free_energy_meV_per_atom": {"50 K": 33, "100 K": 29, "200 K": 10, "298 K": -20, "600 K": -153, "1000 K": -389}, "vibrational_entropy_J_per_K_mol_atoms": {"50 K": 3.7, "100 K": 11.5, "200 K": 24.4, "298 K": 33.3, "600 K": 50.1, "1000 K": 62.7}, "isochoric_heat_capacity_J_per_K_mol_atoms": {"50 K": 7.4, "100 K": 15.3, "200 K": 21.3, "298 K": 23.1, "600 K": 24.5, "1000 K": 24.8}, "isochoric_specific_heat_at_298_K_J_per_g_K": 0.338, "mean_on_site_force_constant_N_per_m": {"Ba": 92, "Sr": 100, "O": 64}, "rms_displacement_along_one_axis_at_298_K_Å": {"Ba": 0.093, "Sr": 0.088, "O": 0.107}, "rms_displacement_along_one_axis_at_0_K_Å": {"Ba": 0.038, "Sr": 0.041, "O": 0.069}, "rms_displacement_by_axis_at_298_K_Å": {"Ba": {"a": 0.093, "b": 0.093, "c": 0.093}, "Sr": {"a": 0.087, "b": 0.09, "c": 0.088}, "O": {"a": 0.107, "b": 0.107, "c": 0.107}}}, "structure": {"origin_choice": 2, "cell": {"a": 7.67, "b": 10.831, "c": 22.971}, "sites": [["Ba", "16g", 0.125, 0.125, 0.0405], ["Ba", "16g", 0.125, 0.125, 0.3771], ["Sr", "16g", 0.125, 0.125, 0.5422], ["O", "16e", 0.3887, 0.125, 0.125], ["O", "32h", 0.1187, 0.3687, 0.7116]], "relaxed_in": "r²SCAN", "starting_structure": "a calculated one from the Alexandria database"}, "ground_state": {"method": "r²SCAN", "program": "dft", "energy_above_hull_meV_per_atom": 19, "magnetic_order": "none"}, "notes_on_the_results": {"notes": ["The zone's boundary is listed only where a wave doubles the cell. The softest mode there has 77% of its kinetic energy on Ba and 18% on Sr, and moves the atoms mostly along a. Ba moves furthest.", "The spectrum has no gap wider than 6 cm⁻¹."]}, "run_times": {"this_property": ["r²SCAN single point (24 atoms, 4×4×4 k-mesh): 36 s on 4 vCPUs (AMD EPYC).", "r²SCAN single point, 89 runs: from 15 s (24 atoms, 4×4×4 k-mesh) to 67 s (48 atoms, 32 k-points) on 16 vCPUs (AMD EPYC), summing to 58 min.", "r²SCAN DFPT permittivity and Born charges with their ground state (24 atoms, 32 k-points, further k-points of its own for the field's response): 42 s on 16 vCPUs (AMD EPYC).", "phonopy, phonon spectrum and thermal properties from given force constants (24 atoms): 13 s on 4 vCPUs (Intel Xeon).", "phonopy, phonon density of states from given force constants (24 atoms): 5 s on 4 vCPUs (Intel Xeon).", "phonopy, phonon dispersion from given force constants (24 atoms): 2 s on 4 vCPUs (Intel Xeon).", "Together these used 16 vCPU-hours."]}}